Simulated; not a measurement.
{"formula": "C4H4BrN2NaO3", "space_group": "C2/c", "property": "Bader charges", "method": {"name": "r²SCAN+rVV10, with Bader's analysis of the density", "program": "our DFT code", "known_error": "In our tests on over 100 crystals, our DFT code's and VASP's mean charges of an element differed by 0.01 e in the median, and by about 0.3 e at most, in perchlorates, where our DFT code's match a calculation with all the electrons."}, "notes": ["Sites are numbered by element in the order of the structure's list, and are given only where an element's atoms differ by 0.05 e or more.", "A Bader charge is not an oxidation state: in a salt it's usually smaller, and in an alloy it also counts how the atoms share the space.", "Our own script averages the atoms' charges, and gives any maximum of the density on a bond between two like atoms of a non-metal or metalloid to those atoms.", "The remaining notes are on the crystal's structure and ground state.", "The gap in r²SCAN+rVV10 is typically 20 to 30% too narrow, by our tests."], "caution": "The crystal's structure or ground state is in some doubt; see the notes after the results.", "values": {"mean_charges_e": {"Na": 0.89, "C": 1.25, "O": -1.25, "N": -1.33, "H": 0.32, "Br": -0.77}, "charges_of_unlike_sites_e": {"C1": 1.53, "C2": 2.0, "C3": -0.05, "C4": 1.53, "H1": 0.5, "H2": 0.5, "H3": 0.13, "H4": 0.14}, "mean_basin_volumes_Å3": {"Na": 8.6, "C": 5.7, "O": 17.7, "N": 13.5, "H": 4.0, "Br": 41.3}}, "structure": {"cell": {"a": 14.031, "b": 7.128, "c": 13.854, "beta": 103.03}, "sites": [["Na", "4e", 0, 0.1212, 0.25], ["Na", "4e", 0, 0.6339, 0.25], ["C", "8f", 0.1132, 0.1022, 0.6157], ["C", "8f", 0.1657, 0.083, 0.4599], ["C", "8f", 0.2135, 0.0473, 0.6699], ["C", "8f", 0.2246, 0.4556, 0.8915], ["O", "8f", 0.0454, 0.1258, 0.6565], ["O", "8f", 0.1535, 0.3596, 0.8571], ["O", "8f", 0.1489, 0.1151, 0.3709], ["N", "8f", 0.101, 0.1347, 0.5164], ["N", "8f", 0.2505, 0.493, 0.9917], ["H", "8f", 0.0377, 0.2005, 0.4791], ["H", "8f", 0.2044, 0.4464, 0.0349], ["H", "8f", 0.2107, 0.0359, 0.2349], ["H", "8f", 0.2483, 0.3221, 0.3021], ["Br", "8f", 0.0847, 0.3701, 0.125]], "relaxed_in": "r²SCAN+rVV10", "starting_structure": "a measured one from the Crystallography Open Database"}, "ground_state": {"method": "r²SCAN+rVV10", "program": "our DFT code", "energy_above_hull_meV_per_atom": 88, "magnetic_order": "none"}, "notes_on_the_results": {"notes": ["The remaining notes are on the crystal's structure and ground state.", "Its volume ends 5% smaller than in the measured structure from which it began."]}, "run_times": {"this_property": ["Our DFT code, r²SCAN+rVV10 single point with Bader charges (60 atoms, 72 k-points): 35 s on 16 vCPUs (AMD EPYC)."]}}